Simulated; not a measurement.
{"formula": "Sr3ZrF10", "space_group": "Cmcm", "property": "large polarons", "method": {"name": "r²SCAN, by Fröhlich's model and Feynman's solution of it, from the band masses, the Born charges and the vibrations at Γ", "program": "dft", "known_error": "In our tests on six simple semiconductors and halides, the electrons' coupling lay within 20% of the value that follows from measurements in five (listed by Devreese, arXiv:cond-mat/0004497) and was half of it in CuCl (whose measured phonon we took from memory), and holes, edges of d or f bands and compounds of Pb, Bi or Po weren't tested."}, "notes": ["Masses are in electron masses, at the polar phonons' energy from each band edge, and α is the Fröhlich coupling. The model leaves out short-range forces, which can trap a carrier whatever its α.", "Here k is in the reciprocal vectors of the cell that is given.", "The remaining notes are on the crystal's structure and ground state.", "The gap of a halide in r²SCAN is typically 25 to 35% too narrow, by our tests."], "caution": "Some of these results are doubtful; see the notes after them.", "structure": {"cell": {"a": 10.435, "b": 12.661, "c": 5.857}, "sites": [["Sr", "4c", 0, 0.1083, 0.25], ["Sr", "8g", 0.2162, 0.3911, 0.25], ["Zr", "4c", 0, 0.6822, 0.25], ["F", "8e", 0.1367, 0, 0], ["F", "8f", 0, 0.3989, 0.0486], ["F", "8g", 0.1693, 0.5924, 0.25], ["F", "16h", 0.1222, 0.2248, 0.5304]], "relaxed_in": "r²SCAN", "starting_structure": "a guess, made by putting other elements into another crystal's structure, and relaxing or resizing it with learned potentials"}, "values": {"electron_frohlich_coupling": null, "electron_polaron_binding_meV": null, "electron_polaron_mass_m_e": null, "hole_frohlich_coupling": null, "hole_polaron_binding_meV": null, "hole_polaron_mass_m_e": null, "mean_longitudinal_polar_phonon_meV": null}, "ground_state": {"method": "r²SCAN", "program": "dft", "energy_above_hull_meV_per_atom": 2, "magnetic_order": "none"}, "notes_on_the_results": {"notes": ["A vibration at Γ is imaginary, at 56i cm⁻¹, so the crystal would distort. That vibration's kinetic energy is 53% F and 47% Sr.", "ε∞ is 2.37. What follows is for the undistorted crystal, and leaves out any vibration that stays imaginary with the long wave's own field. By the others, 1/ε∞ − 1/ε₀, as a mean over directions, is 0.320. The longitudinal polar modes that screen most lie between 20 and 67 meV. One mean stands for them only roughly. Of all this, only ε∞ counts as a value.", "Electrons, at the zone-boundary point k = (0, 1, 0): the conductivity mass is 8.1, and α uses ⟨√m⟩² = 10. Summed over the polar modes, α is 17.94, and with a mean phonon of 45 meV the length √(ħ/2mω) is 2.9 Å. The polaron is bound by 1680 meV, and its mass is 33000. With the band's anisotropy, the coupling is taken to add to the polaron's mass as α = 21.86 would in a round band. By direction and band, the masses run from about 4.4 to 20 or more, so one mass stands for them only roughly. The polaron's binding and mass are unsure, since so strongly coupled a carrier may well trap itself and hop, which a large polaron's model doesn't describe. None of these numbers for the electrons counts as a value, since the crystal would distort.", "Holes, at the zone-boundary point k = (0, 1, 0): the conductivity mass is 6.1, and α uses ⟨√m⟩² = 6.7. Summed over the polar modes, α is 14.72, and with a mean phonon of 45 meV the length √(ħ/2mω) is 3.6 Å. The polaron is bound by 1170 meV, and its mass is 7900. With the band's anisotropy, the coupling is taken to add to the polaron's mass as α = 16.71 would in a round band. By direction and band, the masses run from about 4.1 to 13 or more, so one mass stands for them only roughly. The polaron's binding and mass are unsure, since so strongly coupled a carrier may well trap itself and hop, which a large polaron's model doesn't describe. None of these numbers for the holes counts as a value, since the crystal would distort."]}, "run_times": {"this_property": ["r²SCAN DFPT Γ-point phonons, permittivity and Born charges with their ground state (28 atoms, 32 k-points, further k-points of its own for the field's response): 96 s on 16 vCPUs (Intel Xeon).", "r²SCAN single point with band energies (28 atoms, 32 k-points, bands at 56 k-points): 21 s on 16 vCPUs (Intel Xeon).", "r²SCAN single point with band energies, 2 runs (28 atoms, 32 k-points, bands at 7 k-points): 24 s each on 4 vCPUs (Intel Xeon).", "Together these used 34 vCPU-minutes."]}}